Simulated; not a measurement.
{"formula": "CuZn2InSe4", "space_group": "I-42m", "property": "point defect", "of": {"defect": "Zn on In's site"}, "method": {"name": "HSE06 supercell at one k-point, with the atoms held where r²SCAN left them after a search in PBEsol, and corrected for its size", "program": "VASP 6.6.1, with our DFT code for the band gap and the permittivities, our DFT code for the step to the valence-band top, and pydefect 0.10.1 for the correction", "known_error": "This sort of defect wasn't checked systematically, but donors' levels deeper than 0.1 eV were 0.3 eV from measured ones on average, and anion vacancies' 0.5 eV; it binds localised holes less deeply than our study in r²SCAN, by up to 2 eV in the widest gaps. Any check of this hybrid's levels against measurement, here or in the notes, used r²SCAN's step from the supercell's highest filled level to the valence-band top. None was repeated with the hybrid's own step, which is used here. That step is calculated in our DFT code, and is taken to be the same in VASP."}, "notes": ["Charges from +1 to −1 were calculated, in a supercell of 48 atoms whose images lie 10.7 Å apart. There, at one mean-value k-point, away from Γ, VASP relaxed six defect structures with PBEsol, and then, with r²SCAN, the best at each charge that the defect held. A relaxation stops, often at its first step in the second functional, once it is predicted to gain under 4 meV more in the first or 8 meV in the second, and that gain is counted. One that runs out of steps may have up to 50 meV left. The size correction (after Kumagai and Oba) uses a static permittivity of 11.0 to 11.2 by axis.", "Only the nearest neighbours are listed, so longer bonds may be left out.", "The remaining notes are on the crystal's structure and ground state.", "r²SCAN puts Cu's and Ag's filled d levels too high, so such a compound's gap is typically 0.6 to 1.1 eV too narrow, and can close."], "caution": "Some of these results are doubtful; see the notes after them.", "values": {"host_band_gap_eV": 1.43, "stable_charges": [0, -1], "further_charges_may_be_stable": true, "transition_levels": [{"charges": "0/-1", "above_valence_band_eV": null, "below_conduction_band_eV": null}]}, "structure": {"cell": {"a": 5.735, "c": 11.497}, "sites": [["Cu", "2a", 0, 0, 0], ["Zn", "4d", 0, 0.5, 0.25], ["In", "2b", 0, 0, 0.5], ["Se", "8i", 0.2356, 0.2356, 0.1284]], "relaxed_in": "r²SCAN", "starting_structure": "a calculated one from the Materials Project"}, "ground_state": {"method": "r²SCAN", "program": "our DFT code", "energy_above_hull_meV_per_atom": 5, "magnetic_order": "none"}, "notes_on_the_results": {"notes": ["VASP then ran HSE06 on two of the defect's structures and on the perfect cell, with the atoms held. Those are the states that were stable in r²SCAN or might become so, and the hybrid hasn't tested any other charge. The valence-band top is the perfect cell's highest level, moved by HSE06's own step from its k-point to the true top, and the gap of 1.4 eV is HSE06's by our DFT code. The step from the perfect cell's highest filled level to the valence-band top is 0.30 eV, by two HSE06 runs in our DFT code on r²SCAN's structures: the perfect supercell at its one k-point, and the crystal's own cell on a k-mesh. Having only one k-point shifts that level, usually downwards through the exact exchange, and counting the step from it cancels that error.", "A carrier is widely spread in the hybrid. In so small a cell its exchange with itself and the size correction then make its level too deep, so that isn't settled. In our tests such acceptors came out 0.15 to 0.35 eV deeper than measured.", "As the Fermi level rises through the gap, the defect's charge goes from 0 to −1. (0/−1) isn't settled, and came out 0.08 eV above the valence-band top and 1.36 eV below the conduction-band bottom. No positive state was found to be stable in the gap (but no starting structure put a second hole into the first one's distortion).", "Counting from the valence-band top, the study from r²SCAN's energies, in the same gap, has (0/−1) at 0.23 eV. That study's energy at a charge of 0 isn't plain r²SCAN's, whose self-interaction tends to spread a carrier. The trapped hole's energy is taken from its orbital, as calculated in the same structure without that carrier.", "At a charge of −1, it has 4 Se at 2.47 Å, where In had 4 Se at 2.60 Å. At a charge of 0, with one unpaired electron and 60% of the atoms' spin on two Cu and two Se, it has 4 Se at 2.44 to 2.51 Å, where In had 4 Se at 2.60 Å.", "At a charge of 0 a carrier has a wide orbital, which in so small a cell gains up to 0.12 eV too much by exchange with itself, so it may be bound that much less."]}, "run_times": {"this_property": ["Our DFT code, r²SCAN single point (8 atoms, 75 k-points): 10 s on 4 vCPUs (AMD EPYC).", "Our DFT code, HSE06 single point (8 atoms, 75 k-points): 33 s on 16 vCPUs (AMD EPYC).", "Our DFT code, r²SCAN single point with band energies (8 atoms, 5×5×5 k-mesh, bands at 4 k-points): 12 s on 4 vCPUs (AMD EPYC).", "Our DFT code, r²SCAN DFPT Γ-point phonons, permittivity and Born charges with their ground state (8 atoms, 200 k-points, further k-points of its own for the field's response): 70 s on 16 vCPUs (AMD EPYC).", "pydefect, finite-size charge corrections, 9 runs: 2 to 3 s each on 4 vCPUs, summing to 19 s.", "Our DFT code, HSE06 single point of the perfect supercell for the step to the valence-band top (48 atoms, 1 k-point): 12 s on 16 vCPUs (Intel Xeon).", "Our DFT code, HSE06 single point with band edges for the step to the valence-band top (8 atoms, 125 k-points): 14 s on 16 vCPUs (Intel Xeon).", "Its runs, timed or not, include those on the perfect crystal, and the semilocal search for the defect's structures."]}}